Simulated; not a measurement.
{"formula": "Ca2Ru7O18", "space_group": "P-1", "property": "band gap and magnetic moments under pressure", "method": {"name": "r²SCAN, from cells of slightly less and more volume with the shape and atoms relaxed, at 0 K", "program": "dft", "known_error": "In our tests of r²SCAN on nine mostly stiff crystals without moments, the gap's dE/d ln V was on average 1.0 eV from the measured one and its dE/dP 7 meV per GPa, though a soft crystal's error per GPa can be many times that, and those tests say nothing of a magnet's slopes."}, "notes": ["The remaining notes are on the crystal's structure and ground state.", "r²SCAN can choose the wrong magnetic order, or give one to a crystal that really has none."], "caution": "Some of these results are doubtful; see the notes after them.", "values": {"gap_slope_with_pressure_meV_per_GPa": -4.0, "gap_slope_with_log_volume_eV": 0.49, "least_direct_gap_slope_with_log_volume_eV": 0.66, "log_moment_slope_with_log_volume": 0.31, "hydrostatic_bulk_modulus_GPa": 123}, "structure": {"cell": {"a": 6.553, "b": 6.988, "c": 7.615, "alpha": 92.17, "beta": 95.2, "gamma": 116.11}, "sites": [["Ca", "2i", 0.3226, 0.6753, 0.0679], ["Ru", "1a", 0, 0, 0], ["Ru", "2i", 0.1629, 0.3786, 0.6946], ["Ru", "2i", 0.2111, 0.8834, 0.689], ["Ru", "2i", 0.3837, 0.2826, 0.381], ["O", "2i", 0.0472, 0.2706, 0.9132], ["O", "2i", 0.0884, 0.1298, 0.2467], ["O", "2i", 0.0963, 0.7589, 0.4584], ["O", "2i", 0.1087, 0.6101, 0.7875], ["O", "2i", 0.2742, 0.1658, 0.6024], ["O", "2i", 0.2982, 0.0256, 0.9271], ["O", "2i", 0.319, 0.5164, 0.4814], ["O", "2i", 0.4841, 0.5402, 0.8131], ["O", "2i", 0.4889, 0.0822, 0.3194]], "relaxed_in": "r²SCAN", "starting_structure": "a guess, made by putting other elements into another crystal's structure, and relaxing or resizing it with learned potentials"}, "ground_state": {"method": "r²SCAN", "program": "dft", "energy_above_hull_meV_per_atom": 48, "band_gap_eV": 0.13, "magnetic_order": "antiferromagnetic"}, "notes_on_the_results": {"notes": ["With 1% less and more volume (steps of 0.01 in ln V), and the shape and atoms relaxed, in the same magnetic order, the pressure changes by +1.25 and −1.21 GPa, which is a bulk modulus of 123 GPa. Each 1% of volume changes a by 0.29%, b by 0.25% and c by 0.40%, and the angles too.", "The r²SCAN gap changes by −5 meV when squeezed and by +5 meV when stretched, so dE/d ln V is 0.49 eV and dE/dP is −4.0 meV per GPa.", "The least direct gap changes by −7 meV when squeezed and by +7 meV when stretched, so its dE/d ln V is 0.66 eV and its dE/dP is −5.4 meV per GPa.", "The integral of the spin density's size, which is 0.43 μB per atom, changes by −0.30% when squeezed and by +0.32% when stretched, so d ln m/d ln V is 0.31.", "A slope of under 1 eV in the volume is within the method's error, so even its sign is unsure.", "The remaining notes are on the crystal's structure and ground state.", "Against the structure on which the magnetic orders were first compared, the lowest one's relaxation strains the crystal by up to 1.5% and shifts atoms by up to 0.12 Å.", "Without a U, the gap in r²SCAN of a compound with moments on an open d shell can be several times too narrow.", "The ground state leaves out spin–orbit coupling, which is strong on Ru, and can change or remove the moments, and with them the order and any gap."]}, "run_times": {"this_property": ["r²SCAN relaxation in a fixed cell, 11 runs (54 atoms, 72 k-points, spin-polarised): from 3.9 min (4 steps) to 8.8 min (6 steps) on 16 vCPUs (AMD EPYC), summing to 66 min.", "r²SCAN single point with band energies, 3 runs (54 atoms, 72 k-points, bands at 154 k-points, spin-polarised): 3.5 to 5.2 min each on 16 vCPUs (AMD EPYC), summing to 14 min.", "Together these used 21 vCPU-hours."]}}